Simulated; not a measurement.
{"formula": "CsCO2F", "space_group": "P2_1/m", "property": "relaxed structure and formation energy", "method": {"name": "r²SCAN", "program": "dft", "known_error": "On oxides and halides in our tests, it missed measured formation enthalpies by 0.07 eV per atom and volumes by 1% on average. Its competing phases and elements may have used any of our builds. Put on one zero, their energies agreed within 0.13 meV per atom in nine of ten, but about one magnetic run in fifty ended in another state."}, "notes": ["A learned potential took the relaxation's first steps, and DFT finished it. No distortion of lower symmetry was looked for, except any that an order of spins or orbitals brings, so the crystal may be unstable against one.", "The hull is built from a list of measured and predicted phases of these elements, in the same method. Most of those were relaxed by a learned potential and then loosely by DFT, which in a few left the potential's cell as it was.", "The formation energy is relative to bcc Cs, graphite, O₂ molecules and F₂ molecules.", "Our list of phases has no other structure of this formula, so none was compared.", "The gap in r²SCAN is typically 20 to 30% too narrow, by our tests."], "values": {"formation_energy_eV_per_atom": -1.959, "energy_above_hull_meV_per_atom": 2, "cohesive_energy_eV_per_atom": 4.93, "band_gap_eV": 5.71, "gap_is_direct": false, "least_direct_gap_eV": 5.77, "density_g_per_cm3": 2.99, "volume_Å3_per_atom": 21.74, "magnetic_order": "none", "dimensions_of_bonding": 3, "is_polar": false, "nearest_neighbours_Å": {"C–O": 1.22, "C–F": 1.48, "Cs–O": 3.08}, "neighbours": {"Cs": "6 O (2 at 3.08, 2 at 3.16 and 2 at 3.28 Å), 3 F (1 at 3.11 and 2 at 3.28 Å) and 1 C at 3.43 Å [2 more C at 3.70 Å]", "C": "2 O at 1.22 Å (136° apart), 1 F at 1.48 Å and 1 Cs at 3.43 Å", "O": "1 C at 1.22 Å and 3 Cs (1 at 3.08, 1 at 3.16 and 1 at 3.28 Å)", "F": "1 C at 1.48 Å and 3 Cs (1 at 3.11 and 2 at 3.28 Å)"}, "lowest_mixture_of_other_formulas": [{"formula": "CO2", "space_group": "Pa-3", "share_of_atoms": 0.6, "formation_energy_eV_per_atom": -1.365, "structure_is_from": "the Materials Project"}, {"formula": "CsF", "space_group": "Fm-3m", "share_of_atoms": 0.4, "formation_energy_eV_per_atom": -2.856, "structure_is_from": "the Materials Project"}], "energy_above_that_mixture_meV_per_atom": 2}, "structure": {"cell": {"a": 4.977, "b": 5.993, "c": 7.754, "beta": 109.97}, "sites": [["Cs", "2e", 0.0726, 0.25, 0.2742], ["C", "2e", 0.4915, 0.25, 0.7288], ["O", "4f", 0.3994, 0.061, 0.6909], ["F", "2e", 0.7948, 0.25, 0.8483]], "relaxed_in": "r²SCAN", "before_relaxation": {"source": "a calculated one, made by putting other elements into a structure from the Materials Project or the Crystallography Open Database and relaxing it with the learned potential PET-OMat", "space_group": "P2_1/m", "cell": {"a": 5.025, "b": 6.149, "c": 7.579, "beta": 106.91}, "sites": [["Cs", "2e", 0.088, 0.25, 0.2704], ["C", "2e", 0.4775, 0.25, 0.7356], ["O", "4f", 0.3902, 0.0634, 0.6997], ["F", "2e", 0.7799, 0.25, 0.8527]]}}, "notes_on_the_results": {"notes": ["No moments survive from a start with parallel spins.", "The band gap is indirect, from the zone-boundary point k = (0.5, 0, 0) to Γ. The least direct gap lies at Γ. Here k is in the reciprocal axes of the conventional cell."]}, "run_times": {"relaxation_and_ground_state": ["r²SCAN single point (10 atoms, 54 k-points, spin-polarised): 6 s on 4 vCPUs (Intel Xeon 6975P-C).", "r²SCAN single point (10 atoms, 180 k-points): 2 s on one H100 GPU.", "r²SCAN relaxation (10 atoms, 54 k-points, 12 steps): 25 s on 4 vCPUs (Intel Xeon 6975P-C).", "r²SCAN single point with band energies, 2 runs (10 atoms, 54 k-points): 12 s (bands at 101 k-points) and 16 s (bands at 11 k-points) on 4 vCPUs.", "Together these used 3.9 vCPU-minutes and 2 s of an H100."]}}